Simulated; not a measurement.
{"formula": "AgPdP2O7", "space_group": "C2", "property": "Bader charges", "method": {"name": "r²SCAN, with Bader's analysis of the density", "program": "our DFT code", "known_error": "In our tests on over 100 crystals, our DFT code's and VASP's mean charges of an element differed by 0.01 e in the median, and by about 0.3 e at most, in perchlorates, where our DFT code's match a calculation with all the electrons."}, "notes": ["Sites are numbered by element in the order of the structure's list, and are given only where an element's atoms differ by 0.05 e or more.", "A Bader charge is not an oxidation state: in a salt it's usually smaller, and in an alloy it also counts how the atoms share the space.", "Our own script averages the atoms' charges, and gives any maximum of the density on a bond between two like atoms of a non-metal or metalloid to those atoms.", "The remaining notes are on the crystal's structure and ground state.", "r²SCAN can choose the wrong magnetic order, or give one to a crystal that really has none."], "caution": "The crystal's structure or ground state is in some doubt; see the notes after the results.", "structure": {"cell": {"a": 6.896, "b": 8.82, "c": 4.496, "beta": 104.25}, "sites": [["Ag", "2a", 0, 0, 0], ["Pd", "2a", 0, 0.3873, 0], ["P", "4c", 0.2039, 0.7105, 0.4167], ["O", "2b", 0, 0.7585, 0.5], ["O", "4c", 0.1361, 0.2023, 0.2756], ["O", "4c", 0.1861, 0.5582, 0.2613], ["O", "4c", 0.2418, 0.8448, 0.2242]], "relaxed_in": "r²SCAN", "starting_structure": "a calculated one from the Open Quantum Materials Database"}, "values": {"mean_charges_e": {"Ag": 1.02, "Pd": 1.34, "P": 3.87, "O": -1.44}, "charges_of_unlike_sites_e": {"O1": -1.62, "O2": -1.36, "O3": -1.46, "O4": -1.41}, "mean_basin_volumes_Å3": {"Ag": 16.6, "Pd": 14.2, "P": 2.9, "O": 13.7}}, "ground_state": {"method": "r²SCAN", "program": "our DFT code", "energy_above_hull_meV_per_atom": 40, "magnetic_order": "antiferromagnetic"}, "notes_on_the_results": {"notes": ["The remaining notes are on the crystal's structure and ground state.", "Without a U, the gap in r²SCAN of a compound with moments on an open d shell can be several times too narrow."]}, "run_times": {"this_property": ["Our DFT code, r²SCAN single point with Bader charges (22 atoms, 360 k-points, spin-polarised): 85 s on 16 vCPUs (AMD EPYC)."]}}